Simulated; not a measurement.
{"what": "The passage of one Re atom through monolayer h-BN with a four-atom hole (one B and its three neighbours).", "series": ["Metals through monolayer h-BN with a four-atom hole (one B and its three neighbours) (the metal changes)", "Re through openings in monolayer h-BN (the opening changes)"], "method": "Plane-wave PAW DFT in our DFT code, with a smooth cutoff about 510 eV, Gaussian smearing of 0.01 eV, a dipole correction and a search for lower electronic states at each minimum and top. Structures, and every value that names no other method, are from r²SCAN+rVV10 on Γ alone, at its own lattice constant. The values of HSE06+rVV10, rev-vdW-DF2, RPBE are single points at those structures, and not their own minima or saddles. HSE06's rVV10 has our DFT code's own fitted damping. RPBE has no dispersion. The periodic cell is neutral, with one guest, and the sheet free-standing, with no substrate, metal film or field. Energies are static, with no zero-point or thermal terms, and with collinear spin and no spin–orbit coupling.", "search": "The learned potential PET-MAD-S 1.6 proposed the structures: it dropped the atom on up to ten spots of each face (or of one, where they're alike) and put it at 16 random places in the sheet, all within 3.1 Å of the defect's middle. The minima and tops given here were then relaxed in r²SCAN+rVV10, with every atom free and the cell fixed, the tops by a climbing elastic band. The atom was also dropped into the widest channel in r²SCAN+rVV10 itself. The path is the lowest over all those hops, which may be joined through copies by symmetry. Hops that looked far lower than the highest weren't climbed. No path was tried on which the atom stays behind in place of one of the sheet's, so a lower route may exist.", "lab_check": "The barriers are unchecked, as we found no measured one for a metal's passage through a known opening. Against related measurements, mostly on supported sheets or bulk crystals, r²SCAN+rVV10 missed two of our marks. Taking a top under the free atom's energy plus 0.3 eV as passable, it gave 4 of 5 reported outcomes (3 of them inferred with DFT's help), but not the only one that was blocked, Au at bilayer silica. For K on graphene it gave a binding 46% (0.46 eV) stronger, and a height just over 7% lower, than those on graphite, against marks of 25% and 7%. It met our marks on 6 bond lengths in graphene's holes (1.2% off on average; 4 are EXAFS fits of N-doped carbon powders) and on adatoms' sites and magnetism (5 of 6 right, but not Co's site).", "known_errors": "The search can miss a lower path or minimum. A second one, with other random starts and twice the effort, moved 5 of 58 random cases' barriers by over 0.1 eV: one down by 0.4 eV (53%), and four up by 8 to 14%. Another learned potential led DFT to a barrier over 0.1 eV lower in 2 of 27 (by 4 to 5%), and to such a deeper minimum in 1 of 28 (by 7% of its binding). Cells about twice as large moved 10 barriers by 0.05 eV on average (1.5% of their mean, but 45% of the smallest), and their binding energies by up to 7%, though the cases that depend most on the k-mesh weren't among them. In 4 cases VASP, on the same structures, differed by up to 0.02 eV in the barrier (at most 8%) and up to 0.13 eV in the binding energy (29% of that one).", "definitions": "A minimum counts if the guest has pulled none of the sheet's atoms from its place and lies within 3.9 Å of the defect's axis, or else only where no other was found. A landing is the lowest such one that an atom dropped from that side relaxed into, which can lie within the sheet, or at which the proposed paths stopped at over 0.5 Å from the middle on that side, if the way from there has the same top. A barrier is the path's top over that landing, so it leaves out the energy to get away again afterwards. The binding energy is the free atom's and the empty sheet's, less that of the deepest minimum that counts, which needn't lie on the path. A height is over the sheet's middle plane, as that lies about the atom. The solid metal is hcp Re.", "doubts": ["Some of these results are doubtful; see the notes after them."], "empty_sheet": {"cell": "B35N33", "unstrained_lattice_constant_A": 2.499, "faces_are_alike": true, "widest_straight_channel_radius_to_the_nuclei_A": 2.35, "buckling_A": 0.0, "cell_moment_muB": {"r²SCAN+rVV10": 0.0, "HSE06+rVV10": 0.0, "rev-vdW-DF2": 0.0, "RPBE": 0.0}, "highest_filled_and_lowest_empty_level_from_the_upper_vacuum_eV": {"r²SCAN+rVV10": [-6.24, -2.05], "HSE06+rVV10": [-6.78, -1.82]}, "about": "This is the lowest form that was found from starts near the plain cut. One whose atoms have hopped to other sites could be lower.", "largest_move_as_the_opening_relaxed_A": 0.27}, "free_atom_moment_muB": {"r²SCAN+rVV10": 5.0, "HSE06+rVV10": 5.0, "rev-vdW-DF2": 5.0, "RPBE": 5.0}, "outcome": "A negative barrier means that those single points put the top's structure under the landing's, so that they show no barrier at that structure. In r²SCAN+rVV10 the opening holds the atom 3.6 eV more tightly than the perfect sheet does, so getting away costs more than passing.", "energies": {"barrier_from_above_eV": {"r²SCAN+rVV10": 0.16, "HSE06+rVV10": -0.03, "rev-vdW-DF2": 0.22, "RPBE": 0.22}, "binding_energy_eV": {"r²SCAN+rVV10": 3.8, "HSE06+rVV10": 3.65, "rev-vdW-DF2": 3.52, "RPBE": 2.67}, "top_over_the_free_atom_eV": {"r²SCAN+rVV10": -3.65, "HSE06+rVV10": -3.68, "rev-vdW-DF2": -3.3, "RPBE": -2.46}, "deepest_minimum_over_the_solid_metal_eV": {"r²SCAN+rVV10": 4.16}, "top_over_the_solid_metal_eV": {"r²SCAN+rVV10": 4.31}, "deepest_minimum_over_an_adatom_on_the_perfect_sheet_eV": {"r²SCAN+rVV10": -3.58, "HSE06+rVV10": -3.44, "rev-vdW-DF2": -3.33, "RPBE": -2.84}, "top_over_an_adatom_on_the_perfect_sheet_eV": {"r²SCAN+rVV10": -3.42, "HSE06+rVV10": -3.47, "rev-vdW-DF2": -3.11, "RPBE": -2.62}}, "agreement": {"barrier_from_above": "The 4 functionals span 0.25 eV (156% of r²SCAN+rVV10's value), and differ in sign.", "binding_energy": "The 4 functionals span 1.13 eV (30% of r²SCAN+rVV10's value), and agree on the sign.", "top_over_the_free_atom": "The 4 functionals span 1.22 eV (33% of r²SCAN+rVV10's value), and agree on the sign."}, "landing_from_above": {"height_A": 0.26, "nearest_neighbours_A": {"B": [2.26, 2.26, 2.37, 2.37]}, "guest_hirshfeld_moment_muB": 2.45, "guest_bader_charge_e": 0.28, "largest_move_of_a_sheet_atom_A": 0.49, "cell_moment_muB": {"r²SCAN+rVV10": 3.0, "HSE06+rVV10": 3.0, "rev-vdW-DF2": 3.0, "RPBE": 3.0}, "highest_filled_and_lowest_empty_level_from_the_upper_vacuum_eV": {"r²SCAN+rVV10": [-4.59, -3.0], "HSE06+rVV10": [-5.01, -2.7]}}, "top_of_the_path": {"height_A": 0.02, "nearest_neighbours_A": {"B": [2.41, 2.41, 2.41, 2.42, 2.42, 2.42]}, "guest_hirshfeld_moment_muB": 2.75, "guest_bader_charge_e": 0.37, "sheet_bonds_opened": ["B–B from 2.00 to 2.52 Å", "B–B from 2.00 to 2.52 Å", "B–B from 2.00 to 2.53 Å"], "largest_move_of_a_sheet_atom_A": 0.35, "cell_moment_muB": {"r²SCAN+rVV10": 3.0, "HSE06+rVV10": 3.0, "rev-vdW-DF2": 3.0, "RPBE": 3.0}, "highest_filled_and_lowest_empty_level_from_the_upper_vacuum_eV": {"r²SCAN+rVV10": [-4.61, -3.5], "HSE06+rVV10": [-5.15, -3.06]}, "energy_of_bending_the_sheet_alone_eV": 4.21}, "path": {"about": "From above to below, in r²SCAN+rVV10. Energies count from the landing from above, and the images' include the smearing's entropy.", "steps": [{"minimum_eV": 0.0, "height_A": 0.26, "nearest_neighbours_A": {"B": [2.26, 2.26, 2.37, 2.37]}}, {"hop": "climbed", "top_eV": 0.16, "images_height_A": [0.26, 0.27, 0.02, -0.27, -0.26], "images_eV": [0.0, 0.0, 0.16, 0.0, 0.0], "images_cell_moment_muB": [3.0, 3.0, 3.0, 3.0, 3.0]}, {"minimum_eV": 0.0, "height_A": -0.26, "nearest_neighbours_A": {"B": [2.26, 2.26, 2.37, 2.37]}}], "crosses_this_far_from_the_axis_A": 0.0}, "structures": {"about": "Cartesian positions in Å, from r²SCAN+rVV10, of the guest and of 24 of the sheet's atoms about its way.", "cell": [[14.996, 0.0, 0.0], [-7.498, 12.987, 0.0], [0.0, 0.0, 14.0]], "empty": ["B -1.00 2.13 0.00", "N -1.22 3.57 0.00", "B 2.49 -4.29 0.00", "B 1.34 -1.93 0.00", "N 2.48 -2.84 0.00", "B 2.34 -0.19 0.00", "N 3.70 -0.73 0.00", "B 1.00 2.13 0.00", "N 2.26 1.31 0.00", "B 0.00 4.34 0.00", "N 1.22 3.57 0.00", "B 3.76 -2.17 0.00", "B 3.61 2.09 0.00", "B -4.96 -0.01 0.00", "N -3.70 -0.73 0.00", "B -2.49 -4.29 0.00", "B -3.76 -2.17 0.00", "N -2.48 -2.84 0.00", "B -2.34 -0.19 0.00", "B -3.61 2.09 0.00", "N -2.26 1.31 0.00", "B 0.00 -4.17 0.00", "B -1.34 -1.93 0.00", "N 0.00 -2.61 0.00"], "landing_from_above": ["Re 0.00 -0.23 0.28", "B -1.15 2.15 -0.04", "N -1.22 3.60 -0.02", "B 2.47 -4.32 0.08", "B 1.14 -2.17 0.13", "N 2.43 -2.86 0.05", "B 2.34 0.02 -0.05", "N 3.64 -0.69 -0.07", "B 1.15 2.15 -0.03", "N 2.43 1.47 -0.05", "B 0.00 4.36 -0.02", "N 1.22 3.60 -0.02", "B 3.68 -2.14 -0.03", "B 3.71 2.17 -0.03", "B -4.93 0.00 -0.07", "N -3.64 -0.69 -0.07", "B -2.47 -4.32 0.08", "B -3.68 -2.14 -0.02", "N -2.43 -2.86 0.05", "B -2.34 0.02 -0.05", "B -3.71 2.17 -0.04", "N -2.43 1.47 -0.05", "B 0.00 -4.43 0.21", "B -1.14 -2.17 0.13", "N 0.00 -3.02 0.27"], "top_of_the_path": ["Re -0.01 -0.01 0.02", "B -1.26 2.06 0.01", "N -1.24 3.53 0.02", "B 2.48 -4.30 0.00", "B 1.15 -2.12 0.01", "N 2.44 -2.84 0.02", "B 2.41 0.06 0.00", "N 3.68 -0.69 0.00", "B 1.26 2.06 0.00", "N 2.57 1.48 -0.01", "B 0.00 4.28 0.03", "N 1.24 3.53 0.01", "B 3.71 -2.14 0.02", "B 3.80 2.19 -0.03", "B -4.97 0.01 0.01", "N -3.68 -0.69 0.03", "B -2.48 -4.30 0.01", "B -3.70 -2.14 0.03", "N -2.44 -2.84 0.02", "B -2.41 0.07 0.01", "B -3.80 2.19 -0.03", "N -2.57 1.48 -0.04", "B 0.00 -4.39 -0.02", "B -1.15 -2.12 0.01", "N 0.00 -2.97 -0.02"]}, "notes_on_the_results": {"doubts": ["The highest band stopped early, with forces of up to 0.09 eV/Å, though its top had settled."]}, "run_times": ["relaxation with r²SCAN+rVV10 in our DFT code (2 atoms): 4 s on 8 vCPUs (AMD EPYC).", "starting structures, relaxed by the learned potential PET-MAD-S 1.6 (68 atoms): 52 s on 4 vCPUs (AMD EPYC).", "r²SCAN+rVV10 relaxations in our DFT code, with searches for lower electronic states, 22 runs (68 to 69 atoms): 28 to 477 s each on 16 vCPUs (AMD EPYC, Intel Xeon).", "a search for resting places and paths, by the learned potential PET-MAD-S 1.6 (69 atoms): 130 s on 8 vCPUs (AMD EPYC).", "r²SCAN+rVV10 climbing elastic band in our DFT code, with a search for lower electronic states at its top (69 atoms): 2,724 s on 16 vCPUs (AMD EPYC).", "single points in our DFT code, with searches for lower electronic states, by r²SCAN+rVV10, rev-vdW-DF2, RPBE, 4 runs (1 to 69 atoms): 37 to 298 s each on 16 vCPUs (AMD EPYC, Intel Xeon).", "HSE06+rVV10 single point in our DFT code, started from r²SCAN+rVV10's, with searches for lower electronic states, 2 runs (69 atoms): 20 to 24 s each on one H100.", "single points in our DFT code, with searches for lower electronic states, by r²SCAN+rVV10 (68 atoms): 59 s on 16 vCPUs (Intel Xeon).", "HSE06+rVV10 single point in our DFT code, started from r²SCAN+rVV10's, with searches for lower electronic states, 2 runs (1 to 68 atoms): 15 to 24 s each on one H200.", "r²SCAN+rVV10 relaxation of the solid metal in our DFT code (2 atoms): 11 s on 8 vCPUs (AMD EPYC)."]}